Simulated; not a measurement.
{"formula": "Rb2ZrF6", "space_group": "P-3m1", "property": "the electronic and static permittivities, Born charges and optical vibrations at Γ", "method": {"name": "the dielectric response, starting from the crystal as relaxed in r²SCAN", "program": "our DFT code", "run_in": "r²SCAN", "as_run": ["Our DFT code calculated the response to a field and the vibrations at Γ by perturbation theory in r²SCAN, for the relaxed crystal."], "by_quantity": ["birefringence: r²SCAN, of the electrons alone, at long wavelengths; in size", "refractive index: r²SCAN, of the electrons alone, at long wavelengths"], "in_general": "Perturbation theory gives the electronic permittivity and, except in most magnets, the Born charges. Where it can't take the ground state's functional, another stands in. Harmonic vibrations give the ions' part. Against measurements, r²SCAN's electronic permittivity was typically 5% off (HSE06's 2%), at worst 31% high or 66% low, and the top frequency 3%. Across 120 crystals, r²SCAN's static permittivity was typically 4% off below 20, and 21% above. Our DFT code gives the electrons' response and force constants. A repeat uses VASP. Our own scripts take slopes where runs give only forces or Berry phases, impose symmetry and sum rules, find the modes, and apply Gonze and Lee's formulas."}, "notes": ["Our DFT code calculated the response to a field and the vibrations at Γ by perturbation theory in r²SCAN, for the relaxed crystal."], "structure": {"cell": {"a": 6.127, "c": 4.768}, "sites": [["Rb", "2d", "1/3", "2/3", 0.302], ["Zr", "1a", 0, 0, 0], ["F", "6i", 0.1592, 0.8408, 0.7694]], "relaxed_in": "r²SCAN", "starting_structure": "a measured one from the Crystallography Open Database"}, "values": {"electronic_permittivity": 2.15, "static_permittivity": 7.9, "refractive_index": 1.468, "birefringence": 0.018, "lowest_optical_vibration_at_Γ_in_cm⁻¹": 42, "highest_vibration_at_Γ_without_the_longitudinal_shift_in_cm⁻¹": 577, "highest_vibration_at_Γ_with_the_longitudinal_shift_in_cm⁻¹": 582}, "notes_on_the_results": {"notes": ["Electronic permittivity ε∞, with the ions held: 2.17 in the plane of a and b and 2.12 along c, with a mean of 2.15. Well below the gap and above the vibrations, the mean gives a refractive index of 1.468, and the birefringence is 0.018, with the lower index for a field along c.", "Born charges in e, as means over directions: Rb +1.27, Zr +4.35, F −1.15 (principal values −1.85, −0.82 and −0.78).", "Static permittivity, with the ions free and the cell held: 7.93 in the plane of a and b and 7.82 along c, with a mean of 7.89. Of the 5.74 that the ions add to the mean, 2.96 comes from the vibration at 89 cm⁻¹ (kinetic energy 53% Rb, 35% F and 12% Zr), 1.16 from that at 85 cm⁻¹ (54% Rb, 28% F and 17% Zr) and 0.52 from that at 162 cm⁻¹ (65% F and 35% Zr). The polar vibrations' mean frequency, weighted by what each adds and taken over inverse squares, is 101 cm⁻¹.", "Optical vibrations at Γ, without the longitudinal shift, in cm⁻¹: 42, 73, 76 (×2), 85 (×2), 85*, 89* (×2), 143* (×2), 150, 162*, 215* (×2), 229 (×2), 248, 463 (×2), 489*, 499* (×2), 577. Those marked * are infrared-active. The lowest one's kinetic energy is 100% F, and the highest one's 100% F. With the field that a long polar wave brings, the highest frequency in any direction is 582 cm⁻¹, and that vibration's kinetic energy is 68% F and 32% Zr."]}, "run_times": {"this_calculation": ["Our DFT code, r²SCAN DFPT Γ-point phonons, permittivity and Born charges with their ground state (9 atoms, 80 k-points): 35 s on 16 vCPUs (AMD EPYC)."]}}